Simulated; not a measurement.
{"formula": "BaPdAl3", "space_group": "Cmcm", "property": "optical response and colour of a metal", "method": {"name": "r²SCAN", "program": "dft", "known_error": "In our tests on 21 metals, its reflectance near 633 nm missed the measured one by 4 percentage points in the median, but by 19 to 28 in copper, TiN and AuAl₂, and in an earlier test by 38 in VN."}, "notes": ["The spectrum is that of independent particles, without local fields or spin–orbit coupling. The free electrons' damping isn't calculated, but taken as 0.1 eV. The transitions between bands are smeared by 0.1 eV, and their lifetimes, which would smooth peaks and dips, are left out.", "A reflectance is a flat surface's at normal incidence, and the colour is that of its mirror reflection in daylight. They and ε are means over polarisations. The film is free-standing and has that mean ε, and the sunlight is AM1.5G. The sphere is far smaller than the wavelength, and a value for a range is a mean over photon energy. The dip is the lowest clear local minimum from 390 to 750 nm, and its place is only rough.", "The lowest plasmon is taken as the first energy at which ε₁ rises through zero with an ε₂ under 2, or under 5 if that zero is sharp. The strongest peak of energy loss can lie far higher. Over 8 eV ε₁ often grazes zero, so the plasmon can be many eV wide, and another zero could have counted. Its energy hasn't been tested against measurement."], "values": {"unscreened_plasma_energy_of_free_electrons_eV": 3.66, "least_unscreened_plasma_energy_over_polarisations_eV": 3.38, "polarisation_of_plasmon_and_onset": "along c", "lowest_plasmon_eV": 11.51, "interband_onset_eV": null, "reflectance_percent": {"450 nm": 43, "550 nm": 53, "633 nm": 57, "650 nm": 58}, "permittivity_at_633_nm": {"ε1": -4.8, "ε2": 14}, "dip_in_reflectance": {"wavelength_nm": 440, "reflectance_percent": 42}, "interband_ε2": {"0.5 eV": 69, "0.75 eV": 58, "1 eV": 41, "1.25 eV": 29, "1.5 eV": 23, "2 eV": 14, "3 eV": 11, "5 eV": 5.2}, "plasmonic_quality_−ε1/ε2_at_633_nm": 0.34, "colour_CIELAB": {"L*": 78, "a*": 0, "b*": 11, "C*": 11}, "sunlight_absorbed_by_an_opaque_piece_percent": 39, "daylight_through_a_10_nm_film_percent": 34, "width_of_hyperbolic_range_eV": 0.0, "absorption_of_a_small_sphere_in_water_um2_per_um3": {"400 to 700 nm": 22, "700 to 1350 nm": 5.3}, "mean_interband_ε2_from_800_to_2500_nm": 43}, "structure": {"cell": {"a": 6.551, "b": 10.987, "c": 6.203}, "sites": [["Ba", "4c", 0, 0.2385, 0.25], ["Pd", "4c", 0, 0.8939, 0.25], ["Al", "4c", 0, 0.6518, 0.25], ["Al", "8e", 0.2645, 0, 0]], "relaxed_in": "r²SCAN", "starting_structure": "a guess, made by putting other elements into a known structure and scaling its cell"}, "ground_state": {"method": "r²SCAN", "program": "dft", "energy_above_hull_meV_per_atom": 67, "magnetic_order": "none"}, "notes_on_the_results": {"notes": ["The free electrons' plasma energy is 3.66 eV (3.8 along a, 3.4 along b and 3.8 along c). The plasmon is given for light polarised along c, where the crystal conducts best. With the transitions between bands, the lowest plasmon lies at 11.51 eV, where that polarisation's ε₁ rises through zero and ε₂, with the free electrons' part, is 0.77.", "Up to 8 eV, the mean ε₂ of the transitions between bands has a local peak of 12 at 3.2 eV. For light polarised along c, the ε₂ of the transitions between bands is already over 1 at 0.3 eV, the lowest energy that is looked at, so no onset is given. A clear window, in which it stays under 1 just above the plasmon, is looked for only where the plasmon lies under 5 eV.", "At 633 nm, depending on the polarisation, it reflects 60% along a, 56% along b and 55% along c, a contrast of 5 points.", "The absorption of a small sphere of it in water has no strong, clear peak between 0.5 and 5 eV, but rises to 104 μm² per μm³ by 5 eV. The sphere's plasmon needs ε₁ near −3.5 and a small ε₂.", "From 2.46 eV to 3.53 eV, ε₁ is negative for one polarisation and positive for another. But to count as hyperbolic it has to be larger in size than ε₂ in both, and no such range is 0.05 eV wide. Within that stretch it comes nearest at 2.60 eV, where ε is −2.9 + 9.0i along a, 2.4 + 6.9i along b and −4.0 + 12i along c."]}, "run_times": {"this_property": ["r²SCAN single point with independent-particle optics (10 atoms, 256 k-points, 64-point k-mesh for the optics, 122 bands, k·p interpolation between the k-points): 75 s on 4 vCPUs (AMD EPYC)."]}}